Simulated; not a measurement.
{"formula": "CaZnAsF", "space_group": "P4/nmm", "property": "Seebeck coefficient against doping and temperature", "of": {"carriers": "holes"}, "method": {"name": "Boltzmann equation at a constant relaxation time, on r²SCAN's bands with spin–orbit coupling", "program": "The DFT code and BoltzTraP2 26.3.1", "known_error": "In our only tests with gaps over 1 eV in r²SCAN, on three oxides and TiCoSb, whose gaps reach 2.2 eV, it fell short of all 14 measured coefficients, typically by a third. Our checks add no k-points between the lines that a note describes, so a value can occasionally be off by several times what they show, above all where many bands cross near an edge, as in a supercell."}, "notes": ["Each mass is that of one parabolic band with as many holes and the same conductivity or Seebeck coefficient.", "While one sign of carrier conducts, the coefficient depends on how the relaxation time changes with energy, and not on its length. The second set of values has scattering in proportion to the density of states, which in doped crystals missed measurements by more, nearly always falling short, and sometimes had the wrong sign.", "The highest power factor is sought among the dopings of 10¹⁷ to 10²¹ per cm³ that give the coefficient the carriers' own sign, and leave the Fermi level within 0.5 eV of the gap.", "Doping only moves the Fermi level in the static crystal's bands, which is crude at 10²¹ per cm³. Phonon drag and polarons are left out, and whether the crystal can be so doped or so heated isn't calculated.", "The remaining notes are on the crystal's structure and ground state.", "The gap in r²SCAN is typically 20 to 30% too narrow, by our tests."], "caution": "Some of these results are doubtful; see the notes after them.", "structure": {"origin_choice": 2, "cell": {"a": 3.972, "c": 8.783}, "sites": [["Ca", "2c", 0.25, 0.25, 0.3562], ["Zn", "2a", 0.75, 0.25, 0], ["As", "2c", 0.25, 0.25, 0.8196], ["F", "2b", 0.75, 0.25, 0.5]], "relaxed_in": "r²SCAN", "starting_structure": "a calculated one from the Alexandria database"}, "values": {"net_doping_per_cm3": [1e+18, 1e+19, 1e+20, 1e+21], "seebeck_coefficient_microvolt_per_K": {"300 K": [573, 379, 213, 67], "600 K": [690, 492, 298, 112], "900 K": [731, 533, 335, 140]}, "seebeck_coefficient_with_scattering_by_density_of_states_microvolt_per_K": {"300 K": [470, 276, 116, 67], "600 K": [618, 422, 241, 110], "900 K": [691, 498, 307, 139]}, "seebeck_coefficient_by_axis_microvolt_per_K": {"a": {"300 K": [574, 379, 213, 67], "600 K": [690, 492, 298, 112], "900 K": [731, 533, 335, 140]}, "c": {"300 K": [473, 280, 126, null], "600 K": [591, 394, null, null], "900 K": [null, null, null, null]}}, "conductivity_over_relaxation_time_1e18_per_ohm_m_s": {"300 K": [0.049, 0.49, 4.7, 49], "600 K": [0.048, 0.48, 4.8, 48], "900 K": [0.048, 0.48, 4.8, 48]}, "conductivity_over_relaxation_time_by_axis_1e18_per_ohm_m_s": {"a": {"300 K": [0.074, 0.73, 7.1, 73], "600 K": [0.072, 0.72, 7.2, 72], "900 K": [0.072, 0.72, 7.2, 71]}, "c": {"300 K": [0.00026, 0.0024, 0.016, null], "600 K": [0.00011, 0.0011, null, null], "900 K": [null, null, null, null]}}, "undoped_seebeck_coefficient_microvolt_per_K": {"900 K": -174}, "undoped_seebeck_coefficient_with_scattering_by_density_of_states_microvolt_per_K": {"900 K": -716}, "undoped_seebeck_coefficient_by_axis_microvolt_per_K": {"a": {"900 K": -156}, "c": {"900 K": -857}}, "undoped_conductivity_over_relaxation_time_1e18_per_ohm_m_s": {"900 K": 0.0017}, "undoped_conductivity_over_relaxation_time_by_axis_1e18_per_ohm_m_s": {"a": {"900 K": 0.0025}, "c": {"900 K": 0.00013}}, "undoped_carriers_of_each_sign_per_cm3": {"900 K": 1.3e+16}, "fermi_level_below_the_valence_band_top_eV": {"300 K": [-0.1, -0.04, 0.04, 0.17], "600 K": [-0.26, -0.14, -0.02, 0.16], "900 K": [-0.45, -0.27, -0.09, 0.15]}, "conductivity_mass_in_electron_masses": {"300 K": [0.57, 0.58, 0.6, 0.58], "600 K": [0.59, 0.59, 0.59, 0.58], "900 K": [0.59, 0.59, 0.59, 0.59]}, "seebeck_mass_in_electron_masses": {"300 K": [1.9, 1.9, 2.3, 2.3], "600 K": [2.3, 2.3, 2.3, 2.1], "900 K": [2.1, 2.1, 2.1, 1.9]}, "highest_power_factor_over_relaxation_time_1e10_W_per_m_K2_s": {"300 K": 32, "600 K": 67, "900 K": 97}, "doping_at_that_power_factor_per_cm3": {"300 K": 4e+20, "600 K": 5e+20, "900 K": 7e+20}, "seebeck_coefficient_at_that_power_factor_microvolt_per_K": {"300 K": 129, "600 K": 161, "900 K": 169}, "gap_of_these_bands_eV": 1.41}, "ground_state": {"method": "r²SCAN", "program": "dft", "energy_above_hull_meV_per_atom": 29, "magnetic_order": "none"}, "notes_on_the_results": {"notes": ["The bands have a gap of 1.41 eV, against a gap of 1.49 eV without spin–orbit coupling.", "Within 0.3 eV of their top, the valence bands have maxima at Γ (one valley) and at Γ (one valley, 0.16 eV lower).", "The sums count the calculated bands' states within 1.2 eV of the band edges, with BoltzTraP2's limit on the Fermi function's argument (fd._FD_XMAX) set to 60. For the second set, our script finds the mean squared velocity at each energy in bins of 0.005 meV, on up to eight randomly shifted k-meshes.", "BoltzTraP2 interpolated the bands from 543 k-points that symmetry leaves distinct, and misses further points near the edges by about 1 meV. The crystal's lattice planes lie up to 8.8 Å apart, so each k-point near a band edge was put on a line of 12 across the zone, at right angles to those planes. As a check, the sums were repeated with lines of half as many, and with a Fourier series that is smoother from one line to the next, each time with other random shifts. That changes the given tables of Seebeck coefficients and conductivities by 5% or less, with a coefficient's size taken as at least 86 μV/K and at most 500. Any that it changes by over 5%, or doesn't give, is null, as is an axis's coefficient wherever its conductivity is. So is any mass or power factor that rests on one, or itself changes by over 10%, or whose best doping isn't settled.", "The undoped values hang on the gap, and the coefficient above all on the assumption that electrons and holes have the same relaxation time. At 900 K they hold only for a perfect crystal, since a real one's defects can outnumber so few carriers. At 300 and 600 K so few carriers cross the gap that they aren't given.", "The values without an axis are for grains of all orientations side by side. It can conduct under 5% as well along c as it does at best, so the coefficient there is of little use, and a few carriers of the other sign can set it."]}, "run_times": {"this_property": ["r²SCAN+SOC single point with band energies, 4 runs (8 atoms, 64 k-points): from 8 s (bands at 26 k-points) to 18 s (bands at 244 k-points) on 16 vCPUs (AMD EPYC), summing to 45 s.", "r²SCAN+SOC single point with band energies (8 atoms, 64 k-points, bands at 159 k-points): 2.9 min on 4 vCPUs (Intel Xeon).", "BoltzTraP2, band interpolation and Boltzmann transport, 3 runs (8 atoms, 7 bands): from 20 s (543 irreducible k-points) to 27 s (467 irreducible k-points) on 4 vCPUs (AMD EPYC), summing to 71 s.", "BoltzTraP2, band interpolation and search for valleys (8 atoms, 7 bands, 390 irreducible k-points): 10 s on 4 vCPUs (AMD EPYC).", "Together these used 29 vCPU-minutes."]}}